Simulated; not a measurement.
{"material": "amorphous Al₁O₁.₀₉N₀.₂₇ on monolayer WSe₂", "family": "amorphous insulators on monolayer channels", "design": {"channel": "WSe2", "host": "Al", "guest": null, "share": 0.3, "nitrogen": 0.2}, "what": "one periodic stack of amorphous Al₁O₁.₀₉N₀.₂₇ and monolayer WSe₂, with two interfaces", "formula": "Al64W12H8N18O73Se24", "method": "A stack is periodic, with one perfect trigonal prismatic sheet of 12 formula units between the two faces of a film of the insulator. The film was melted and quenched alone by the learned potential PET-MAD, with every mass set to 25 u, and four hydrogens on each face, which extra anions balance (two H₂O in an oxide). Restraints kept it within 21 Å, the anions apart, and each hydrogen on an anion near its face. That potential, with D3's dispersion, laid the sheet on the film and set the stack's height. Then r²SCAN+rVV10 relaxed its atoms for up to about eight steps at Γ, and r²SCAN at one other k-point lined up the sheet and the film's middle by the potentials at their atoms. The insulator's edges are medians over 6 cells of the glass alone, which PET-MAD quenched and r²SCAN relaxed. They are from PBE0 with 1/ε∞ of exact exchange, in one snapshot of PET-MAD's zero-point and 300 K vibrations. The sheet is cut from the 2H crystal, as r²SCAN+rVV10 relaxes that. Its edges are the free sheet's in HSE06, each moved as spin–orbit coupling moves r²SCAN's. The code is our DFT code, but for the crystal, the spin–orbit shifts and the glass's ε∞, which are VASP's.", "check_against_measurements": {"summary": "This method failed its check, against 20 barriers for holes by photoemission on MoS₂ and WS₂ of one or more layers. A change of insulator was 1.31 eV off (root mean square), where 0.5 was allowed and predicting no change gives 1.28. The values were 1.0 eV off, and the worst, one each of TiO₂ and ZnO, 2.5 eV. Three changes of channel on silica were 0.95 eV off, against 0.57. Six conduction edges by internal photoemission were from 0.4 eV too low to 1.4 eV too high. These figures are from before hydrogen was tethered to the anions in the melt. The channel's gap, which the barrier for electrons subtracts, is unchecked, as are the density, the permittivity and the bonds.", "properties": {}}, "caveats": ["The barriers rest on the dipoles of the film's faces, which the potential and the assumed amount of hydrogen set, and the standard errors leave that out. The potential feels no long-range field, and nothing keeps a film unpolarised. So a stack's barriers are for the film's middle, between faces whose own can differ by 2 eV. An insulator that is grown on a sheet may meet it quite differently, and its screening of the sheet's gap isn't included.", "A stack has a gap if r²SCAN gives it over 0.3 eV at its one k-point. The others are averaged in, and the mean is unsound if they are the majority.", "By our own rule, a cell is partly crystallised if its cations' strongest Bragg peak is over half a perfect crystal's. Glassy ones have 0.15 to 0.4 of it, and some lie between.", "The hybrid's gaps of these glasses can miss those of real films by about 2 eV either way. Silica's is 9.9 eV against a measured 8.9 (Afanas'ev and Stesmans, 2000).", "The quick quench leaves defects in some films, such as molecules of water, or silicon with under four anions."], "this_stack": {"electron_barrier_ev": 1.979, "hole_barrier_ev": 2.186, "r2scan_gap_at_one_k_point_ev": 1.716}, "mean_of_all_stacks": {"electron_barrier_ev": 1.09, "hole_barrier_ev": 3.073, "percent_with_a_gap": 100.0}, "partly_crystallised": false, "strongest_bragg_peak_of_the_cations": 0.218, "closest_pair_across_without_hydrogen": {"atoms": "Se–O", "angstrom": 3.01}, "hydrogens_on_no_anion": 0, "oxygens_with_two_or_more_hydrogens": 0, "quench_ps": 14.7, "structure_from_learned_potential": {"lattice_angstrom": [[11.424, 0.0, 0.0], [-5.712, 9.894, 0.0], [0.0, 0.0, 26.471]], "sites_fractional": [["W", 0.1351, 0.6524, 0.055], ["Se", 0.8018, 0.319, 0.9923], ["Se", 0.8025, 0.3189, 0.1179], ["W", 0.302, 0.9853, 0.0548], ["Se", 0.9689, 0.652, 0.9922], ["Se", 0.9691, 0.6527, 0.118], ["W", 0.1334, 0.1507, 0.055], ["Se", 0.8014, 0.8177, 0.9918], ["Se", 0.802, 0.819, 0.1179], ["W", 0.3025, 0.4881, 0.0558], ["Se", 0.9684, 0.1514, 0.9916], ["Se", 0.9663, 0.1499, 0.1166], ["W", 0.4689, 0.8188, 0.0549], ["Se", 0.1362, 0.4861, 0.9922], ["Se", 0.1337, 0.4848, 0.1176], ["W", 0.4694, 0.3192, 0.0559], ["Se", 0.1354, 0.9854, 0.9919], ["Se", 0.1348, 0.9851, 0.1172], ["W", 0.635, 0.6527, 0.0552], ["Se", 0.3005, 0.3203, 0.9945], ["Se", 0.3007, 0.3185, 0.118], ["W", 0.8005, 0.984, 0.0543], ["Se", 0.4687, 0.6523, 0.9922], ["Se", 0.4691, 0.6535, 0.1186], ["W", 0.6356, 0.1517, 0.0552], ["Se", 0.302, 0.8187, 0.992], ["Se", 0.3021, 0.8195, 0.1174], ["W", 0.8026, 0.4862, 0.0552], ["Se", 0.4693, 0.1518, 0.9932], ["Se", 0.4684, 0.1516, 0.1181], ["W", 0.9681, 0.8181, 0.0549], ["Se", 0.6351, 0.4856, 0.9926], ["Se", 0.6359, 0.4864, 0.1183], ["W", 0.9683, 0.3183, 0.0545], ["Se", 0.6346, 0.9852, 0.9917], ["Se", 0.6352, 0.9849, 0.1178], ["O", 0.5728, 0.4106, 0.7345], ["N", 0.192, 0.7166, 0.4106], ["Al", 0.1544, 0.7149, 0.734], ["O", 0.613, 0.6391, 0.4823], ["O", 0.4264, 0.2817, 0.8982], ["O", 0.7175, 0.4553, 0.2603], ["Al", 0.5162, 0.4546, 0.5941], ["Al", 0.4721, 0.9642, 0.7186], ["Al", 0.3178, 0.1983, 0.8418], ["O", 0.8652, 0.0029, 0.3938], ["Al", 0.2937, 0.7703, 0.6363], ["Al", 0.4733, 0.2326, 0.7508], ["N", 0.9036, 0.6067, 0.3396], ["O", 0.2272, 0.0293, 0.8388], ["N", 0.5981, 0.3855, 0.5444], ["Al", 0.7128, 0.2816, 0.5412], ["Al", 0.8661, 0.0227, 0.4617], ["N", 0.0563, 0.7653, 0.7802], ["O", 0.0203, 0.5218, 0.8416], ["O", 0.3038, 0.8904, 0.5848], ["Al", 0.9257, 0.2735, 0.6208], ["Al", 0.0658, 0.9185, 0.448], ["Al", 0.2705, 0.5144, 0.6374], ["O", 0.3167, 0.8991, 0.7532], ["N", 0.0951, 0.1233, 0.6652], ["O", 0.1087, 0.6085, 0.5056], ["N", 0.0285, 0.8946, 0.587], ["O", 0.3457, 0.6194, 0.324], ["O", 0.8646, 0.3127, 0.282], ["N", 0.6794, 0.9345, 0.4659], ["N", 0.1084, 0.9575, 0.3745], ["O", 0.6413, 0.543, 0.6411], ["O", 0.419, 0.4712, 0.3982], ["Al", 0.8998, 0.183, 0.2613], ["O", 0.4162, 0.6659, 0.4885], ["Al", 0.6001, 0.793, 0.5109], ["O", 0.8072, 0.7696, 0.2828], ["Al", 0.0882, 0.5334, 0.4358], ["O", 0.3232, 0.6571, 0.6808], ["N", 0.441, 0.2878, 0.6324], ["O", 0.0848, 0.4218, 0.629], ["Al", 0.2747, 0.3621, 0.7496], ["Al", 0.4886, 0.6184, 0.4387], ["Al", 0.3826, 0.4965, 0.8352], ["Al", 0.9932, 0.6665, 0.4852], ["Al", 0.5978, 0.9976, 0.2824], ["O", 0.8463, 0.0011, 0.7357], ["O", 0.143, 0.1754, 0.5521], ["O", 0.9959, 0.6094, 0.607], ["Al", 0.2456, 0.3586, 0.4233], ["Al", 0.2685, 0.124, 0.3908], ["Al", 0.737, 0.6875, 0.6777], ["O", 0.667, 0.7915, 0.6611], ["O", 0.6031, 0.5368, 0.3338], ["O", 0.2391, 0.6482, 0.774], ["Al", 0.5073, 0.6248, 0.335], ["N", 0.2498, 0.6637, 0.2249], ["O", 0.2768, 0.3194, 0.8223], ["Al", 0.485, 0.9618, 0.5862], ["Al", 0.2645, 0.1998, 0.5082], ["O", 0.9201, 0.5073, 0.4443], ["O", 0.9493, 0.7375, 0.4258], ["Al", 0.9913, 0.374, 0.7315], ["Al", 0.6731, 0.526, 0.4964], ["O", 0.1448, 0.419, 0.5388], ["Al", 0.9117, 0.5371, 0.6657], ["Al", 0.8607, 0.4524, 0.8166], ["O", 0.8414, 0.332, 0.7701], ["Al", 0.4759, 0.2167, 0.5765], ["O", 0.8737, 0.3454, 0.5701], ["Al", 0.5907, 0.5518, 0.7727], ["Al", 0.0395, 0.0679, 0.6028], ["O", 0.2104, 0.099, 0.4551], ["O", 0.2191, 0.9336, 0.2335], ["O", 0.9839, 0.1072, 0.3006], ["O", 0.3173, 0.2257, 0.7343], ["N", 0.4508, 0.2232, 0.3795], ["Al", 0.7208, 0.8547, 0.2763], ["O", 0.8446, 0.6449, 0.5176], ["O", 0.1998, 0.4739, 0.4364], ["Al", 0.1952, 0.6145, 0.8395], ["O", 0.4378, 0.8726, 0.2649], ["O", 0.5542, 0.5136, 0.8411], ["Al", 0.9775, 0.1421, 0.7082], ["Al", 0.0314, 0.7753, 0.6354], ["Al", 0.5778, 0.7382, 0.6038], ["O", 0.5447, 0.8512, 0.5679], ["O", 0.5523, 0.7056, 0.2703], ["Al", 0.0736, 0.773, 0.3642], ["Al", 0.8798, 0.6989, 0.7553], ["Al", 0.2159, 0.6441, 0.3516], ["O", 0.0397, 0.2573, 0.2231], ["O", 0.5635, 0.7356, 0.3888], ["O", 0.3273, 0.1128, 0.5439], ["O", 0.7329, 0.3846, 0.8701], ["O", 0.7336, 0.3387, 0.3541], ["Al", 0.3211, 0.5157, 0.5272], ["Al", 0.0383, 0.244, 0.5332], ["O", 0.4252, 0.9286, 0.488], ["O", 0.0924, 0.3021, 0.7472], ["N", 0.4312, 0.5537, 0.5868], ["Al", 0.2636, 0.8001, 0.472], ["Al", 0.2222, 0.8978, 0.807], ["O", 0.183, 0.759, 0.315], ["O", 0.931, 0.1427, 0.5853], ["O", 0.6666, 0.928, 0.3255], ["Al", 0.695, 0.8583, 0.7282], ["O", 0.0649, 0.4826, 0.3604], ["O", 0.2453, 0.7921, 0.8549], ["Al", 0.2538, 0.8132, 0.254], ["N", 0.7207, 0.7132, 0.7468], ["Al", 0.8371, 0.5676, 0.4046], ["Al", 0.7369, 0.2468, 0.7145], ["O", 0.294, 0.4014, 0.679], ["O", 0.5864, 0.1404, 0.2972], ["Al", 0.6706, 0.9233, 0.3925], ["Al", 0.913, 0.4451, 0.3343], ["Al", 0.3892, 0.6733, 0.7426], ["Al", 0.0821, 0.5267, 0.5711], ["O", 0.6708, 0.4843, 0.4295], ["O", 0.9778, 0.1897, 0.474], ["Al", 0.5879, 0.0346, 0.4649], ["N", 0.897, 0.6897, 0.6833], ["O", 0.7182, 0.7824, 0.5601], ["Al", 0.8788, 0.809, 0.54], ["O", 0.0248, 0.5387, 0.7133], ["O", 0.7545, 0.3848, 0.6715], ["Al", 0.2774, 0.2392, 0.6686], ["O", 0.4591, 0.9157, 0.653], ["O", 0.3032, 0.5676, 0.8669], ["Al", 0.7654, 0.6019, 0.2977], ["O", 0.9332, 0.923, 0.4869], ["Al", 0.3947, 0.6972, 0.2615], ["O", 0.1706, 0.7883, 0.6717], ["O", 0.595, 0.0436, 0.3959], ["N", 0.877, 0.2314, 0.6864], ["O", 0.4824, 0.2458, 0.8161], ["O", 0.7468, 0.025, 0.2449], ["O", 0.321, 0.3675, 0.4876], ["O", 0.1767, 0.22, 0.3799], ["O", 0.5342, 0.8471, 0.7421], ["O", 0.5786, 0.1412, 0.5802], ["Al", 0.7045, 0.3115, 0.284], ["O", 0.7955, 0.5503, 0.7926], ["N", 0.5566, 0.148, 0.7229], ["Al", 0.1994, 0.9366, 0.5521], ["N", 0.4179, 0.541, 0.7672], ["O", 0.2543, 0.6387, 0.5922], ["N", 0.1363, 0.8468, 0.4935], ["Al", 0.5753, 0.3776, 0.8593], ["O", 0.6756, 0.2002, 0.4846], ["Al", 0.0212, 0.0608, 0.3621], ["Al", 0.5814, 0.1771, 0.3675], ["Al", 0.5367, 0.4083, 0.3833], ["Al", 0.6005, 0.3869, 0.6715], ["H", 0.0593, 0.3287, 0.1996], ["H", 0.2078, 0.9497, 0.1988], ["H", 0.0621, 0.1359, 0.2788], ["H", 0.1659, 0.5733, 0.2194], ["H", 0.3993, 0.3108, 0.9282], ["H", 0.0265, 0.6998, 0.8103], ["H", 0.757, 0.3595, 0.9018], ["H", 0.2572, 0.8214, 0.8896]]}, "structure_after_r2scan": {"lattice_angstrom": [[11.424, 0.0, 0.0], [-5.712, 9.894, 0.0], [0.0, 0.0, 26.471]], "sites_fractional": [["W", 0.0859, 0.6231, 0.0575], ["Se", 0.7527, 0.2891, 0.9952], ["Se", 0.7535, 0.2886, 0.1211], ["W", 0.2517, 0.9558, 0.0574], ["Se", 0.9192, 0.6225, 0.9946], ["Se", 0.9203, 0.6236, 0.1214], ["W", 0.0847, 0.1214, 0.0573], ["Se", 0.7525, 0.7885, 0.9944], ["Se", 0.7529, 0.7899, 0.1209], ["W", 0.2538, 0.4574, 0.0578], ["Se", 0.9186, 0.1218, 0.9939], ["Se", 0.9175, 0.1199, 0.1199], ["W", 0.419, 0.7887, 0.0575], ["Se", 0.0867, 0.4564, 0.9944], ["Se", 0.086, 0.4564, 0.1202], ["W", 0.4202, 0.2897, 0.0578], ["Se", 0.0853, 0.9552, 0.994], ["Se", 0.0855, 0.9562, 0.1208], ["W", 0.586, 0.623, 0.058], ["Se", 0.2521, 0.2901, 0.9951], ["Se", 0.2522, 0.2886, 0.1205], ["W", 0.7517, 0.9552, 0.057], ["Se", 0.42, 0.6226, 0.9943], ["Se", 0.4198, 0.6233, 0.1212], ["W", 0.5858, 0.1215, 0.058], ["Se", 0.2523, 0.7892, 0.9942], ["Se", 0.2527, 0.7902, 0.1201], ["W", 0.754, 0.4566, 0.0584], ["Se", 0.4197, 0.1215, 0.9952], ["Se", 0.419, 0.1224, 0.1207], ["W", 0.9195, 0.7893, 0.0577], ["Se", 0.5888, 0.458, 0.9954], ["Se", 0.5864, 0.4562, 0.1213], ["W", 0.9199, 0.2884, 0.0574], ["Se", 0.5851, 0.9556, 0.9943], ["Se", 0.5854, 0.9545, 0.1209], ["O", 0.5823, 0.4165, 0.7349], ["N", 0.1997, 0.7218, 0.4092], ["Al", 0.1646, 0.7212, 0.7335], ["O", 0.6222, 0.6439, 0.482], ["O", 0.4297, 0.2853, 0.8988], ["O", 0.7317, 0.4606, 0.2587], ["Al", 0.5278, 0.462, 0.5937], ["Al", 0.4825, 0.9715, 0.7191], ["Al", 0.3224, 0.2032, 0.8415], ["O", 0.8772, 0.0093, 0.393], ["Al", 0.3049, 0.7777, 0.636], ["Al", 0.4821, 0.2387, 0.7509], ["N", 0.9143, 0.6121, 0.3388], ["O", 0.2312, 0.0342, 0.8384], ["N", 0.6095, 0.3921, 0.5442], ["Al", 0.724, 0.2896, 0.5407], ["Al", 0.8779, 0.0296, 0.4609], ["N", 0.0659, 0.7714, 0.7794], ["O", 0.0291, 0.5302, 0.8419], ["O", 0.3175, 0.8992, 0.5843], ["Al", 0.9376, 0.2812, 0.6206], ["Al", 0.0775, 0.925, 0.4471], ["Al", 0.2815, 0.5223, 0.6372], ["O", 0.3267, 0.9062, 0.7532], ["N", 0.1051, 0.1308, 0.6647], ["O", 0.1179, 0.6135, 0.505], ["N", 0.0408, 0.9023, 0.5863], ["O", 0.3566, 0.6252, 0.3239], ["O", 0.8761, 0.3159, 0.2804], ["N", 0.6914, 0.9417, 0.4649], ["N", 0.1195, 0.9634, 0.3735], ["O", 0.6519, 0.5494, 0.6409], ["O", 0.4303, 0.4778, 0.3968], ["Al", 0.9089, 0.1843, 0.2598], ["O", 0.4273, 0.6737, 0.4877], ["Al", 0.6116, 0.8006, 0.5103], ["O", 0.8191, 0.7744, 0.2806], ["Al", 0.0985, 0.5393, 0.4352], ["O", 0.3339, 0.6646, 0.6808], ["N", 0.4512, 0.2953, 0.6322], ["O", 0.0966, 0.4294, 0.6284], ["Al", 0.2847, 0.3694, 0.7496], ["Al", 0.4989, 0.6244, 0.4381], ["Al", 0.3917, 0.5036, 0.8352], ["Al", 0.004, 0.6728, 0.4845], ["Al", 0.6092, 0.0019, 0.2816], ["O", 0.8558, 0.0084, 0.7352], ["O", 0.1545, 0.1821, 0.5511], ["O", 0.0068, 0.6169, 0.6067], ["Al", 0.2559, 0.3652, 0.4222], ["Al", 0.2796, 0.1299, 0.3897], ["Al", 0.7471, 0.6941, 0.6775], ["O", 0.6766, 0.798, 0.661], ["O", 0.6141, 0.5417, 0.3324], ["O", 0.2485, 0.6545, 0.7739], ["Al", 0.5171, 0.6284, 0.3349], ["N", 0.261, 0.6671, 0.2243], ["O", 0.2852, 0.3269, 0.822], ["Al", 0.4986, 0.9705, 0.5875], ["Al", 0.2765, 0.2067, 0.5071], ["O", 0.9304, 0.5135, 0.4434], ["O", 0.9611, 0.7442, 0.4252], ["Al", 0.0014, 0.3816, 0.732], ["Al", 0.6839, 0.5323, 0.4958], ["O", 0.1565, 0.4261, 0.5381], ["Al", 0.9219, 0.5442, 0.6654], ["Al", 0.8692, 0.4601, 0.8169], ["O", 0.8517, 0.3402, 0.7703], ["Al", 0.4867, 0.2236, 0.5765], ["O", 0.8847, 0.3536, 0.5699], ["Al", 0.602, 0.5586, 0.7731], ["Al", 0.0513, 0.0755, 0.6021], ["O", 0.2232, 0.1053, 0.4542], ["O", 0.2318, 0.9363, 0.2288], ["O", 0.9944, 0.1109, 0.2993], ["O", 0.3265, 0.2326, 0.7342], ["N", 0.4618, 0.2291, 0.3779], ["Al", 0.7309, 0.8579, 0.2751], ["O", 0.8553, 0.6517, 0.517], ["O", 0.2115, 0.4817, 0.4349], ["Al", 0.2044, 0.6215, 0.8394], ["O", 0.4487, 0.8768, 0.2644], ["O", 0.5623, 0.5189, 0.8417], ["Al", 0.9876, 0.1494, 0.7078], ["Al", 0.0422, 0.7824, 0.6351], ["Al", 0.5895, 0.7461, 0.6033], ["O", 0.5572, 0.8601, 0.5675], ["O", 0.5624, 0.7094, 0.2699], ["Al", 0.084, 0.7783, 0.3634], ["Al", 0.8898, 0.7065, 0.7554], ["Al", 0.2249, 0.6484, 0.3506], ["O", 0.0436, 0.253, 0.2188], ["O", 0.5765, 0.7411, 0.3882], ["O", 0.3395, 0.1203, 0.5431], ["O", 0.7386, 0.39, 0.8698], ["O", 0.7445, 0.3423, 0.352], ["Al", 0.3325, 0.5249, 0.5269], ["Al", 0.0505, 0.2513, 0.5321], ["O", 0.436, 0.9356, 0.4841], ["O", 0.1024, 0.3094, 0.7471], ["N", 0.4431, 0.5618, 0.5863], ["Al", 0.2745, 0.808, 0.4698], ["Al", 0.2302, 0.9046, 0.8065], ["O", 0.1921, 0.7636, 0.3135], ["O", 0.9426, 0.1509, 0.5843], ["O", 0.6794, 0.9332, 0.3244], ["Al", 0.7047, 0.865, 0.7281], ["O", 0.0744, 0.4872, 0.3589], ["O", 0.2541, 0.7993, 0.8544], ["Al", 0.2662, 0.8181, 0.2532], ["N", 0.7312, 0.7205, 0.7467], ["Al", 0.8484, 0.5753, 0.4038], ["Al", 0.7477, 0.2545, 0.7145], ["O", 0.3047, 0.4093, 0.6788], ["O", 0.5964, 0.1449, 0.2952], ["Al", 0.6827, 0.9287, 0.3916], ["Al", 0.9228, 0.4505, 0.333], ["Al", 0.3992, 0.6802, 0.7429], ["Al", 0.0927, 0.5338, 0.5707], ["O", 0.6816, 0.4904, 0.4287], ["O", 0.9906, 0.1967, 0.4729], ["Al", 0.6004, 0.0424, 0.4634], ["N", 0.9078, 0.6972, 0.6832], ["O", 0.7301, 0.7904, 0.5593], ["Al", 0.891, 0.8163, 0.5395], ["O", 0.0352, 0.5456, 0.7128], ["O", 0.7647, 0.3923, 0.6715], ["Al", 0.2874, 0.2466, 0.6685], ["O", 0.4705, 0.9232, 0.6535], ["O", 0.3118, 0.5743, 0.867], ["Al", 0.7769, 0.6068, 0.2962], ["O", 0.9448, 0.9296, 0.4861], ["Al", 0.4053, 0.7013, 0.2614], ["O", 0.1818, 0.7956, 0.6713], ["O", 0.6086, 0.0508, 0.3942], ["N", 0.8882, 0.2398, 0.6863], ["O", 0.4875, 0.2499, 0.8165], ["O", 0.7559, 0.0266, 0.2431], ["O", 0.3318, 0.3743, 0.4865], ["O", 0.1876, 0.2261, 0.379], ["O", 0.5439, 0.854, 0.7424], ["O", 0.5906, 0.1495, 0.5803], ["Al", 0.7162, 0.3152, 0.282], ["O", 0.8043, 0.5582, 0.7929], ["N", 0.5674, 0.1557, 0.7233], ["Al", 0.2119, 0.9436, 0.5513], ["N", 0.4284, 0.5478, 0.7672], ["O", 0.2657, 0.6463, 0.5917], ["N", 0.1474, 0.853, 0.4928], ["Al", 0.5798, 0.3811, 0.8597], ["O", 0.6877, 0.207, 0.4843], ["Al", 0.0327, 0.0664, 0.3611], ["Al", 0.5918, 0.1824, 0.3658], ["Al", 0.5479, 0.4139, 0.3821], ["Al", 0.6103, 0.3932, 0.6717], ["H", 0.0735, 0.3387, 0.2028], ["H", 0.294, 0.0078, 0.2073], ["H", 0.0717, 0.1385, 0.277], ["H", 0.1765, 0.5775, 0.2181], ["H", 0.4014, 0.3147, 0.9282], ["H", 0.037, 0.7064, 0.8095], ["H", 0.7555, 0.3503, 0.8992], ["H", 0.2623, 0.8283, 0.889]]}, "definitions": "The barrier for holes is the channel's valence edge less the insulator's, and that for electrons is the insulator's conduction edge less the channel's. By our own rule, the glass's valence edge passes over one filled level for every 20 anions, which in oxides usually puts it 0.2 to 0.7 eV under the highest, and with nitrogen can put it further. Its conduction edge passes over up to as many empty levels that are spread over fewer than ten atoms.", "run_times": ["r²SCAN and HSE06 on the channel in our DFT code, 2 runs (3 to 12 atoms): 24 to 45 s each on 16 vCPUs (AMD EPYC, Intel Xeon).", "melt, quench and vibrations of the glass with PET-MAD, 6 runs (130 atoms): 1,934 to 3,005 s each on 4 vCPUs (AMD EPYC).", "r²SCAN relaxation of the glass in our DFT code, 6 runs (130 atoms): 76 to 394 s each on 16 vCPUs (AMD EPYC, Intel Xeon).", "levels of the glass in our DFT code, once with HSE06 and twice with dielectric-dependent PBE0, 6 runs (130 atoms): 138 to 437 s each on 16 vCPUs (AMD EPYC, Intel Xeon).", "melt and quench of the film with PET-MAD, 16 runs (163 atoms): 1,079 to 4,240 s each on 4 vCPUs (AMD EPYC, Intel Xeon).", "relaxation of the sheet on the film with PET-MAD and D3, 16 runs (199 atoms): 601 to 981 s each on 4 vCPUs (AMD EPYC).", "r²SCAN+rVV10 relaxation of the stack in our DFT code, 16 runs (199 atoms): 67 to 233 s each on 16 vCPUs (AMD EPYC, Intel Xeon)."]}